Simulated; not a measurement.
{"formula": "Be", "space_group": "P6_3/mmc", "property": "the elastic constants, and the bulk, shear and Young's moduli", "method": {"name": "small strains, starting from the crystal as relaxed in PBE", "program": "our DFT code", "run_in": "PBE", "as_run": ["Our DFT code strained the relaxed crystal, in PBE."], "in_general": "The cell is strained slightly along each independent direction, its atoms are relaxed, and the elastic constants are read from the stresses, in the ground state's own method and magnetic order. The moduli are Hill's means for a dense polycrystal at 0 K. They say how a perfect crystal gives at first, and nothing of when it yields or breaks. Our DFT code, VASP or ABINIT gives the forces and stresses, and our own scripts fit the constants to them. Outside our DFT code they also relax the atoms, and they correct VASP's stress for its cutoff."}, "notes": ["Our DFT code strained the relaxed crystal, in PBE."], "values": {"bulk_modulus_in_GPa": 124, "shear_modulus_in_GPa": 158, "Young's_modulus_in_GPa": 332}, "structure": {"cell": {"a": 2.262, "c": 3.569}, "sites": [["Be", "2c", "1/3", "2/3", 0.25]], "relaxed_in": "PBE", "starting_structure": "a measured one from the Crystallography Open Database"}, "notes_on_the_results": {"notes": ["Elastic constants in GPa (atoms relaxed under strains of about 2%, x along a and y in the plane of a and b): C₁₁ = 315, C₁₂ = 28.8, C₁₃ = 11.6, C₃₃ = 380, C₄₄ = 165.", "A polycrystal, by Hill's mean: bulk modulus 124 GPa, shear modulus 158 GPa, Young's modulus 332 GPa, Poisson's ratio 0.05."]}, "run_times": {"this_calculation": ["Our DFT code, PBE relaxation in a fixed cell for the elastic constants, 2 runs (2 atoms, 29,808 k-points, 1 step): 3 s each on 4 vCPUs (AMD EPYC).", "Our DFT code, PBE relaxation in a fixed cell for the elastic constants, 2 runs (2 atoms, 29,808 k-points, 3 steps): 8 to 9 s each on 16 vCPUs (AMD EPYC).", "Together these used 4.9 vCPU-minutes."]}}